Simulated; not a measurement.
{"material": "Hf₄CuSi₄ on O-terminated diamond(111)", "family": "contacts to diamond", "design": {"semiconductor": "diamond", "face": "(111)", "contact": "Hf4CuSi4", "termination": "O"}, "name": "Hf₄CuSi₄ on O-terminated diamond(111)", "semiconductor": "diamond", "semiconductor_face": "(111)", "contact": "Hf4CuSi4", "contact_structure": "relaxed from COD 7213544", "contact_space_group": "C2/m", "spin": "none, so any magnetic order is left out", "terminating_element": "O", "segregated_element": null, "method": "Periodic cells of alternating semiconductor and contact, each with two interfaces and its own orientation of the contact, which takes the strain. The learned potential PET-MAD chose each cell's endings and arrangement. Our DFT code then relaxed all but the semiconductor's middle in r²SCAN (PAW, 480 eV). A barrier joins r²SCAN's Fermi level to the bulk's HSE06 band edges through the electrostatic potential in that middle, with spin–orbit coupling in the valence edge. It and the interface energy are means of the cell's two interfaces. The interface energy is against the bulk semiconductor and the strained contact, whose strain energy is the learned potential's, at the chemical potentials given, which are in the middle of any range that is left free, and against the pure element for any added atoms. That with no reservoir has each cell at the potentials that favour it least, of those that the two crystals allow. A relaxation has settled once its forces are under 0.12 eV/Å and the next step promises under 0.03 eV, or once they are under 0.35 eV/Å and two steps have gained under 0.03 eV.", "check_against_measurements": {"summary": "This method failed its comparison with measurements on such contacts. Against published hole barriers of 38 contacts on bare or terminated diamond, it was 0.62 eV off (root mean square), and 0.31 eV too high on average. The difference between two contacts or terminations was 0.66 eV off, which ties with the 0.67 eV of predicting none. Compounds and interface energies are unchecked. That comparison came before terminated faces were made to keep their order, and a rerun of most of those cases was no better. The calculated gap is 5.30 eV, against a measured 5.47 (as quoted by Baumann and Nemanich, Journal of Applied Physics 83, 2072, 1998). So these values are this method's, and aren't known to be a real contact's.", "properties": {}}, "notes": ["the interface energy includes the added atoms' binding, against their own gas or crystal, so it can be negative", "every interface is clean and at 0 K; the search lets the outer 3 to 4 Å of each crystal mix, which for a reactive metal can take up most or all of the contact, as that may be only 11 Å thick", "the search is short and can miss the lowest arrangement, and the barriers have no image lowering or band bending", "the k-mesh is shifted to leave out the zone's centre, so states at a band's very edge aren't sampled; a negative barrier means that the Fermi level lies in the band, and its size is rough", "VASP supplied the band edges' small steps from the k-mesh to the true extrema, and the spin–orbit shift", "each face has one terminating atom for each of its outer atoms, and the search favoured arrangements that keep that layer on it under the contact"], "electron_barrier_eV": 2.73, "hole_barrier_eV": 2.57, "hse06_band_gap_eV": 5.3, "interface_energy_J_per_m2": -5.59, "interface_energy_with_no_reservoir_J_per_m2": -4.68, "values_are": "means over the cells", "cells_without_a_result": 0, "barrier_standard_error_eV": 0.37, "barrier_standard_error_is": "from the 0.52 eV by which such a contact's cells usually scatter", "chemical_potentials_against_the_elements_eV": {"C": 0.0, "Hf": -0.6, "Cu": -2.38, "Si": -0.6}, "cells": [{"contact_face": "(001)", "contact_strains_percent": [4.3, -3.0], "area_angstrom2": 54.9, "formula": "C200Cu3Hf24O20Si24", "electron_barrier_eV": 2.61, "hole_barrier_eV": 2.68, "interface_energy_J_per_m2": -5.67, "rough_electron_barriers_at_the_semiconductors_upper_and_lower_faces_from_the_field_in_its_middle_eV": [2.52, 2.71], "k_mesh": [6, 4, 1], "largest_force_eV_per_angstrom": 0.347, "relaxation_settled": true, "thickest_mixed_layer_angstrom": 0.0, "contact_atoms": 51, "contact_atoms_over_3.6_angstrom_from_the_semiconductors": 39, "structure_from_the_learned_potential": {"lattice_angstrom": [[-5.035, 0.0, 0.0], [-1.259, -10.902, 0.0], [-2.64, -3.135, 38.548]], "species": ["Hf", "Si", "Hf", "Si", "Hf", "Si", "Hf", "Hf", "Hf", "Si", "Si", "Si", "O", "O", "O", "O", "O", "O", "O", "O", "O", "O", "C", "C", "C", "C", "C", "C", "C", "C", "C", "C", "C", "C", "C", "C", "C", "C", "C", "C", "C", "C", "C", "C", "C", "C", "C", "C", "C", "C", "C", "C", "C", "C", "C", "C", "C", "C", "C", "C", "C", "C", "C", "C", "C", "C", "C", "C", "C", "C", "C", "C", "C", "C", "C", "C", "C", "C", "C", "C", "C", "C", "C", "C", "C", "C", "C", "C", "C", "C", "C", "C", "C", "C", "C", "C", "C", "C", "C", "C", "C", "C", "C", "C", "C", "C", "C", "C", "C", "C", "C", "C", "C", "C", "C", "C", "C", "C", "C", "C", "C", "C", "C", "C", "C", "C", "C", "C", "C", "C", "C", "C", "C", "C", "C", "C", "C", "C", "C", "C", "C", "C", "C", "C", "C", "C", "C", "C", "C", "C", "C", "C", "C", "C", "C", "C", "C", "C", "C", "C", "C", "C", "C", "C", "C", "C", "C", "C", "C", "C", "C", "C", "C", "C", "C", "C", "C", "C", "C", "C", "C", "C", "C", "C", "C", "C", "C", "C", "C", "C", "C", "C", "C", "C", "C", "C", "C", "C", "C", "C", "C", "C", "C", "C", "C", "C", "C", "C", "C", "C", "C", "C", "C", "C", "C", "C", "C", "C", "C", "C", "C", "C", "O", "O", "O", "O", "O", "O", "O", "O", "O", "O", "Si", "Si", "Si", "Hf", "Hf", "Hf", "Si", "Si", "Hf", "Hf", "Hf", "Si", "Si", "Si", "Si", "Hf", "Hf", "Hf", "Hf", "Hf", "Hf", "Si", "Si", "Si", "Cu", "Cu", "Cu", "Si", "Si", "Si", "Hf", "Hf", "Hf", "Hf", "Hf", "Hf", "Si", "Si", "Si"], "cartesian_positions_angstrom": [[-3.38, -0.666, -13.4], [-0.861, -1.649, -13.341], [-2.205, -4.136, -13.246], [-4.632, -5.218, -13.232], [-5.903, -7.911, -13.15], [-3.305, -9.044, -13.059], [-4.895, -3.143, -11.468], [-3.472, -6.742, -11.434], [-1.799, -10.887, -11.297], [-1.097, -5.711, -11.246], [-2.44, -2.848, -10.798], [-5.214, -8.702, -10.731], [-5.024, -1.486, -9.968], [-4.978, -5.796, -9.946], [-2.465, -1.444, -9.927], [-5.102, -10.171, -9.937], [-2.412, -5.807, -9.916], [-3.847, -8.047, -9.87], [-3.673, -3.64, -9.854], [-1.233, -3.623, -9.847], [-1.32, -7.986, -9.809], [-2.619, -10.119, -9.795], [-5.034, -1.456, -8.54], [-2.507, -1.445, -8.499], [-5.03, -5.811, -8.497], [-2.495, -5.812, -8.495], [-5.067, -10.178, -8.482], [-3.755, -3.626, -8.448], [-3.8, -8.004, -8.445], [-2.547, -10.164, -8.439], [-1.235, -3.626, -8.433], [-1.272, -8.002, -8.43], [-3.783, -0.729, -7.998], [-3.764, -5.093, -7.99], [-1.256, -0.73, -7.971], [-1.248, -5.089, -7.972], [-5.022, -2.892, -7.959], [-2.522, -7.268, -7.96], [-2.503, -2.896, -7.937], [-3.806, -9.449, -7.938], [-5.048, -7.265, -7.948], [-1.272, -9.451, -7.931], [-3.784, -0.731, -6.432], [-1.259, -0.731, -6.42], [-1.248, -5.091, -6.427], [-3.769, -5.09, -6.429], [-5.034, -2.9, -6.418], [-2.528, -7.264, -6.418], [-2.508, -2.902, -6.406], [-3.795, -9.447, -6.407], [-1.264, -9.452, -6.408], [-5.041, -7.265, -6.413], [-2.528, -0.003, -5.906], [-5.03, -4.359, -5.916], [-3.775, -2.18, -5.902], [-0.003, -0.001, -5.909], [-2.506, -4.362, -5.913], [-1.256, -2.176, -5.895], [-3.782, -6.542, -5.9], [-1.26, -6.538, -5.902], [-2.522, -8.72, -5.901], [-5.047, -8.722, -5.89], [-2.524, -0.008, -4.364], [-3.777, -2.179, -4.359], [-5.032, -4.356, -4.372], [-0.002, -0.009, -4.366], [-1.259, -2.175, -4.358], [-2.521, -8.722, -4.359], [-2.509, -4.358, -4.371], [-3.775, -6.536, -4.361], [-5.036, -8.723, -4.358], [-1.259, -6.538, -4.36], [-5.035, -1.458, -3.846], [-2.522, -1.455, -3.851], [-5.038, -10.178, -3.851], [-1.255, -7.994, -3.851], [-2.524, -10.181, -3.852], [-3.78, -7.993, -3.846], [-5.032, -5.808, -3.852], [-2.515, -5.809, -3.85], [-3.771, -3.636, -3.856], [-1.253, -3.629, -3.852], [-5.036, -1.454, -2.313], [-2.518, -1.454, -2.313], [-5.036, -10.175, -2.313], [-1.259, -7.995, -2.313], [-2.518, -10.175, -2.313], [-3.777, -7.995, -2.313], [-5.036, -5.814, -2.313], [-2.518, -5.814, -2.313], [-3.777, -3.634, -2.313], [-1.259, -3.634, -2.313], [-3.777, -0.727, -1.799], [-1.259, -0.727, -1.799], [-3.777, -9.448, -1.799], [-5.036, -7.268, -1.799], [-1.259, -9.448, -1.799], [-2.518, -7.268, -1.799], [-3.777, -5.088, -1.799], [-1.259, -5.088, -1.799], [-2.518, -2.907, -1.799], [-5.036, -2.907, -1.799], [-3.777, -0.727, -0.257], [-1.259, -0.727, -0.257], [-3.777, -9.448, -0.257], [-5.036, -7.268, -0.257], [-1.259, -9.448, -0.257], [-2.518, -7.268, -0.257], [-3.777, -5.088, -0.257], [-1.259, -5.088, -0.257], [-2.518, -2.907, -0.257], [-5.036, -2.907, -0.257], [-3.777, -10.902, 0.257], [-1.259, -10.902, 0.257], [-2.518, -8.722, 0.257], [-3.777, -6.541, 0.257], [-5.036, -8.722, 0.257], [-1.259, -6.541, 0.257], [-2.518, -4.361, 0.257], [-5.036, -4.361, 0.257], [-1.259, -2.18, 0.257], [-3.777, -2.18, 0.257], [-3.777, -10.902, 1.799], [-1.259, -10.902, 1.799], [-2.518, -8.722, 1.799], [-3.777, -6.541, 1.799], [-5.036, -8.722, 1.799], [-1.259, -6.541, 1.799], [-2.518, -4.361, 1.799], [-5.036, -4.361, 1.799], [-1.259, -2.18, 1.799], [-3.777, -2.18, 1.799], [-2.518, -10.175, 2.313], [-5.036, -10.175, 2.313], [-1.259, -7.995, 2.313], [-2.518, -5.814, 2.313], [-3.777, -7.995, 2.313], [-5.036, -5.814, 2.313], [-1.259, -3.634, 2.313], [-3.777, -3.634, 2.313], [-5.036, -1.454, 2.313], [-2.518, -1.454, 2.313], [-2.517, -10.175, 3.852], [-5.035, -10.168, 3.848], [-1.262, -7.994, 3.853], [-2.519, -5.815, 3.851], [-3.776, -7.993, 3.844], [-5.036, -5.816, 3.847], [-1.263, -3.633, 3.85], [-3.776, -3.631, 3.852], [-5.04, -1.456, 3.851], [-2.516, -1.454, 3.85], [-3.778, -5.087, 4.355], [-3.78, -0.724, 4.362], [-1.26, -9.449, 4.359], [-3.775, -9.444, 4.361], [-5.034, -7.27, 4.364], [-2.519, -2.905, 4.366], [-1.258, -5.089, 4.362], [-5.038, -2.91, 4.369], [-1.26, -0.726, 4.365], [-2.521, -7.268, 4.361], [-1.26, -9.444, 5.895], [-3.775, -5.088, 5.895], [-3.782, -0.728, 5.906], [-3.781, -9.447, 5.9], [-5.042, -7.276, 5.907], [-2.518, -7.265, 5.902], [-2.517, -2.908, 5.906], [-1.264, -0.718, 5.907], [-1.257, -5.083, 5.904], [-5.04, -2.909, 5.914], [-2.52, -8.722, 6.411], [-0.002, 0.007, 6.408], [-3.782, -6.54, 6.41], [-1.258, -6.536, 6.416], [-5.04, -8.729, 6.419], [-3.788, -10.898, 6.414], [-5.029, -4.364, 6.419], [-1.263, -2.173, 6.421], [-2.518, -4.362, 6.415], [-3.776, -2.183, 6.421], [-2.521, -8.72, 7.95], [-0.01, 0.006, 7.946], [-1.257, -6.532, 7.954], [-3.776, -6.546, 7.95], [-5.045, -8.725, 7.958], [-3.788, -10.904, 7.951], [-5.036, -4.356, 7.958], [-3.78, -2.181, 7.962], [-2.511, -4.368, 7.959], [-1.262, -2.173, 7.964], [-2.534, -10.175, 8.46], [-1.263, -7.984, 8.469], [-3.784, -7.998, 8.464], [-5.026, -5.808, 8.466], [-5.034, -1.446, 8.468], [-1.255, -3.631, 8.473], [-3.77, -3.637, 8.467], [-2.517, -5.822, 8.474], [-5.05, -10.183, 8.468], [-2.528, -1.45, 8.471], [-2.54, -10.174, 9.991], [-5.026, -5.808, 10.003], [-3.793, -7.987, 10.002], [-1.262, -7.986, 10.012], [-5.034, -1.45, 10.011], [-1.247, -3.634, 10.017], [-2.518, -1.451, 10.012], [-2.509, -5.82, 10.024], [-3.76, -3.63, 10.023], [-5.065, -10.183, 10.023], [-3.814, -9.45, 10.486], [-1.263, -0.72, 10.498], [-1.296, -9.434, 10.504], [-3.754, -5.086, 10.516], [-2.527, -7.278, 10.517], [-5.023, -2.905, 10.521], [-2.493, -2.898, 10.525], [-1.246, -5.092, 10.524], [-5.038, -7.25, 10.535], [-3.776, -0.738, 10.568], [-1.259, -0.66, 11.892], [-3.874, -9.458, 11.911], [-1.381, -9.386, 11.941], [-2.412, -2.91, 11.948], [-3.718, -5.065, 11.954], [-2.544, -7.32, 11.957], [-5.013, -7.252, 11.948], [-5.026, -2.903, 11.961], [-1.207, -5.098, 11.962], [-3.766, -0.778, 11.994], [-4.933, -5.839, 12.813], [-1.148, -1.976, 12.83], [-2.726, -8.763, 12.886], [-5.275, -10.246, 13.398], [-3.636, -2.622, 13.596], [-2.373, -5.959, 13.584], [-5.894, -7.895, 15.148], [-2.265, -4.137, 15.411], [-4.75, -5.312, 15.396], [-0.912, -1.669, 15.404], [-3.325, -8.92, 15.43], [-3.429, -0.683, 15.496], [-4.62, -7.334, 17.18], [-0.849, -3.669, 17.246], [-2.038, -0.05, 17.267], [-2.177, -6.305, 17.211], [-3.457, -2.644, 17.329], [-5.92, -9.888, 17.239], [-3.412, -8.918, 19.054], [-4.69, -5.317, 19.034], [-0.906, -1.661, 19.1], [-5.909, -7.86, 19.135], [-2.151, -4.248, 19.161], [-3.395, -0.565, 19.179], [-2.23, -6.364, 20.325], [-3.462, -2.68, 20.356], [-5.986, -9.956, 20.366], [-3.544, -4.804, 21.482], [-4.797, -1.155, 21.567], [-2.296, -8.466, 21.572], [-1.002, -3.705, 21.619], [-2.259, -0.096, 21.676], [-4.785, -7.394, 21.617], [-2.272, -6.378, 23.385], [-3.474, -2.747, 23.414], [-6.042, -10.047, 23.5], [-4.875, -5.36, 23.372], [-1.041, -1.69, 23.522], [-3.634, -8.978, 23.516]]}, "structure_relaxed_in_r2scan": {"lattice_angstrom": [[-5.035, 0.0, 0.0], [-1.259, -10.902, 0.0], [-2.728, -3.117, 38.609]], "species": ["Hf", "Si", "Hf", "Si", "Hf", "Si", "Hf", "Hf", "Hf", "Si", "Si", "Si", "O", "O", "O", "O", "O", "O", "O", "O", "O", "O", "C", "C", "C", "C", "C", "C", "C", "C", "C", "C", "C", "C", "C", "C", "C", "C", "C", "C", "C", "C", "C", "C", "C", "C", "C", "C", "C", "C", "C", "C", "C", "C", "C", "C", "C", "C", "C", "C", "C", "C", "C", "C", "C", "C", "C", "C", "C", "C", "C", "C", "C", "C", "C", "C", "C", "C", "C", "C", "C", "C", "C", "C", "C", "C", "C", "C", "C", "C", "C", "C", "C", "C", "C", "C", "C", "C", "C", "C", "C", "C", "C", "C", "C", "C", "C", "C", "C", "C", "C", "C", "C", "C", "C", "C", "C", "C", "C", "C", "C", "C", "C", "C", "C", "C", "C", "C", "C", "C", "C", "C", "C", "C", "C", "C", "C", "C", "C", "C", "C", "C", "C", "C", "C", "C", "C", "C", "C", "C", "C", "C", "C", "C", "C", "C", "C", "C", "C", "C", "C", "C", "C", "C", "C", "C", "C", "C", "C", "C", "C", "C", "C", "C", "C", "C", "C", "C", "C", "C", "C", "C", "C", "C", "C", "C", "C", "C", "C", "C", "C", "C", "C", "C", "C", "C", "C", "C", "C", "C", "C", "C", "C", "C", "C", "C", "C", "C", "C", "C", "C", "C", "C", "C", "C", "C", "C", "C", "C", "C", "C", "C", "O", "O", "O", "O", "O", "O", "O", "O", "O", "O", "Si", "Si", "Si", "Hf", "Hf", "Hf", "Si", "Si", "Hf", "Hf", "Hf", "Si", "Si", "Si", "Si", "Hf", "Hf", "Hf", "Hf", "Hf", "Hf", "Si", "Si", "Si", "Cu", "Cu", "Cu", "Si", "Si", "Si", "Hf", "Hf", "Hf", "Hf", "Hf", "Hf", "Si", "Si", "Si"], "cartesian_positions_angstrom": [[-3.338, -0.615, -13.412], [-0.809, -1.618, -13.38], [-2.168, -4.112, -13.219], [-4.593, -5.204, -13.231], [-5.849, -7.869, -13.152], [-3.269, -9.0, -13.104], [-4.865, -3.111, -11.49], [-3.417, -6.76, -11.464], [-1.799, -10.896, -11.317], [-1.068, -5.738, -11.237], [-2.421, -2.901, -10.82], [-5.233, -8.694, -10.782], [-5.033, -1.478, -9.953], [-4.97, -5.8, -9.948], [-2.471, -1.465, -9.94], [-5.116, -10.159, -9.934], [-2.419, -5.797, -9.904], [-3.862, -8.041, -9.881], [-3.672, -3.639, -9.847], [-1.217, -3.633, -9.847], [-1.324, -7.971, -9.805], [-2.628, -10.114, -9.8], [-5.038, -1.455, -8.539], [-2.508, -1.458, -8.52], [-5.025, -5.811, -8.502], [-2.492, -5.819, -8.504], [-5.066, -10.175, -8.492], [-3.754, -3.631, -8.452], [-3.799, -8.0, -8.461], [-2.548, -10.162, -8.456], [-1.237, -3.625, -8.442], [-1.275, -7.999, -8.434], [-3.78, -0.729, -8.013], [-3.76, -5.095, -7.984], [-1.264, -0.728, -7.983], [-1.247, -5.089, -7.973], [-5.022, -2.898, -7.962], [-2.525, -7.267, -7.965], [-2.505, -2.899, -7.945], [-3.802, -9.448, -7.951], [-5.044, -7.264, -7.954], [-1.273, -9.452, -7.939], [-3.78, -0.725, -6.443], [-1.261, -0.728, -6.433], [-1.248, -5.092, -6.426], [-3.768, -5.091, -6.429], [-5.03, -2.898, -6.419], [-2.525, -7.268, -6.425], [-2.508, -2.898, -6.415], [-3.793, -9.448, -6.418], [-1.266, -9.453, -6.414], [-5.037, -7.264, -6.415], [-2.525, -0.001, -5.913], [-5.027, -4.361, -5.919], [-3.773, -2.174, -5.91], [-0.003, -0.004, -5.912], [-2.509, -4.359, -5.919], [-1.254, -2.171, -5.899], [-3.776, -6.542, -5.907], [-1.261, -6.542, -5.907], [-2.526, -8.721, -5.905], [-5.044, -8.724, -5.899], [-2.524, -0.004, -4.367], [-3.776, -2.178, -4.367], [-5.03, -4.358, -4.374], [-0.003, -0.008, -4.369], [-1.259, -2.176, -4.36], [-2.523, -8.722, -4.364], [-2.512, -4.358, -4.375], [-3.774, -6.535, -4.366], [-5.038, -8.721, -4.363], [-1.258, -6.538, -4.366], [-5.034, -1.456, -3.851], [-2.521, -1.454, -3.853], [-5.042, -10.177, -3.855], [-1.26, -7.994, -3.853], [-2.522, -10.179, -3.857], [-3.78, -7.99, -3.852], [-5.033, -5.81, -3.855], [-2.515, -5.809, -3.853], [-3.773, -3.634, -3.858], [-1.253, -3.632, -3.856], [-5.036, -1.454, -2.313], [-2.518, -1.454, -2.313], [-5.036, -10.175, -2.313], [-1.259, -7.995, -2.313], [-2.518, -10.175, -2.313], [-3.777, -7.995, -2.313], [-5.036, -5.814, -2.313], [-2.518, -5.814, -2.313], [-3.777, -3.634, -2.313], [-1.259, -3.634, -2.313], [-3.777, -0.727, -1.799], [-1.259, -0.727, -1.799], [-3.777, -9.448, -1.799], [-5.036, -7.268, -1.799], [-1.259, -9.448, -1.799], [-2.518, -7.268, -1.799], [-3.777, -5.088, -1.799], [-1.259, -5.088, -1.799], [-2.518, -2.907, -1.799], [-5.036, -2.907, -1.799], [-3.777, -0.727, -0.257], [-1.259, -0.727, -0.257], [-3.777, -9.448, -0.257], [-5.036, -7.268, -0.257], [-1.259, -9.448, -0.257], [-2.518, -7.268, -0.257], [-3.777, -5.088, -0.257], [-1.259, -5.088, -0.257], [-2.518, -2.907, -0.257], [-5.036, -2.907, -0.257], [-3.777, -10.902, 0.257], [-1.259, -10.902, 0.257], [-2.518, -8.722, 0.257], [-3.777, -6.541, 0.257], [-5.036, -8.722, 0.257], [-1.259, -6.541, 0.257], [-2.518, -4.361, 0.257], [-5.036, -4.361, 0.257], [-1.259, -2.18, 0.257], [-3.777, -2.18, 0.257], [-3.777, -10.902, 1.799], [-1.259, -10.902, 1.799], [-2.518, -8.722, 1.799], [-3.777, -6.541, 1.799], [-5.036, -8.722, 1.799], [-1.259, -6.541, 1.799], [-2.518, -4.361, 1.799], [-5.036, -4.361, 1.799], [-1.259, -2.18, 1.799], [-3.777, -2.18, 1.799], [-2.518, -10.175, 2.313], [-5.036, -10.175, 2.313], [-1.259, -7.995, 2.313], [-2.518, -5.814, 2.313], [-3.777, -7.995, 2.313], [-5.036, -5.814, 2.313], [-1.259, -3.634, 2.313], [-3.777, -3.634, 2.313], [-5.036, -1.454, 2.313], [-2.518, -1.454, 2.313], [-2.518, -10.175, 3.857], [-5.036, -10.172, 3.854], [-1.26, -7.995, 3.855], [-2.517, -5.815, 3.854], [-3.776, -7.997, 3.853], [-5.035, -5.813, 3.855], [-1.258, -3.633, 3.853], [-3.777, -3.633, 3.855], [-5.037, -1.454, 3.856], [-2.516, -1.453, 3.856], [-3.774, -5.086, 4.362], [-3.777, -0.726, 4.366], [-1.259, -9.448, 4.368], [-3.778, -9.449, 4.373], [-5.034, -7.269, 4.366], [-2.516, -2.908, 4.365], [-1.259, -5.086, 4.366], [-5.035, -2.907, 4.369], [-1.26, -0.727, 4.371], [-2.519, -7.268, 4.368], [-1.261, -9.445, 5.91], [-3.774, -5.088, 5.904], [-3.781, -0.729, 5.91], [-3.776, -9.444, 5.916], [-5.034, -7.268, 5.909], [-2.518, -7.262, 5.909], [-2.516, -2.911, 5.908], [-1.262, -0.725, 5.916], [-1.257, -5.092, 5.91], [-5.037, -2.91, 5.911], [-2.517, -8.716, 6.424], [-0.002, 0.002, 6.421], [-3.777, -6.538, 6.423], [-1.256, -6.543, 6.426], [-5.038, -8.722, 6.428], [-3.784, -10.901, 6.422], [-5.032, -4.363, 6.423], [-1.26, -2.181, 6.423], [-2.515, -4.363, 6.423], [-3.775, -2.185, 6.419], [-2.52, -8.718, 7.963], [-0.004, -0.002, 7.962], [-1.259, -6.539, 7.966], [-3.774, -6.542, 7.962], [-5.041, -8.727, 7.972], [-3.786, -10.904, 7.965], [-5.032, -4.356, 7.966], [-3.776, -2.18, 7.961], [-2.511, -4.358, 7.969], [-1.257, -2.175, 7.969], [-2.525, -10.175, 8.47], [-1.261, -7.99, 8.48], [-3.781, -7.993, 8.478], [-5.031, -5.811, 8.474], [-5.028, -1.454, 8.482], [-1.253, -3.629, 8.487], [-3.769, -3.631, 8.485], [-2.515, -5.814, 8.482], [-5.048, -10.184, 8.488], [-2.523, -1.454, 8.481], [-2.534, -10.177, 10.005], [-5.028, -5.814, 10.009], [-3.787, -7.993, 10.016], [-1.262, -7.991, 10.023], [-5.026, -1.452, 10.024], [-1.244, -3.637, 10.031], [-2.512, -1.452, 10.023], [-2.508, -5.822, 10.03], [-3.756, -3.628, 10.039], [-5.058, -10.18, 10.038], [-3.806, -9.45, 10.506], [-1.254, -0.726, 10.522], [-1.292, -9.438, 10.53], [-3.758, -5.089, 10.523], [-2.523, -7.28, 10.535], [-5.018, -2.905, 10.539], [-2.491, -2.9, 10.543], [-1.247, -5.097, 10.54], [-5.038, -7.255, 10.553], [-3.769, -0.733, 10.589], [-1.254, -0.679, 11.9], [-3.848, -9.441, 11.906], [-1.388, -9.394, 11.947], [-2.425, -2.9, 11.958], [-3.731, -5.067, 11.936], [-2.551, -7.317, 11.956], [-5.03, -7.234, 11.949], [-5.026, -2.899, 11.958], [-1.224, -5.094, 11.958], [-3.776, -0.741, 11.992], [-4.947, -5.804, 12.852], [-1.176, -2.029, 12.841], [-2.702, -8.756, 12.943], [-5.201, -10.161, 13.424], [-3.661, -2.478, 13.638], [-2.393, -5.99, 13.635], [-5.891, -7.84, 15.191], [-2.307, -4.091, 15.406], [-4.788, -5.259, 15.392], [-0.994, -1.61, 15.387], [-3.33, -8.848, 15.432], [-3.501, -0.602, 15.546], [-4.633, -7.27, 17.207], [-0.869, -3.618, 17.265], [-2.058, 0.017, 17.313], [-2.198, -6.232, 17.229], [-3.471, -2.574, 17.34], [-5.941, -9.831, 17.291], [-3.46, -8.856, 19.096], [-4.721, -5.251, 19.067], [-0.941, -1.602, 19.124], [-5.959, -7.8, 19.168], [-2.185, -4.183, 19.187], [-3.427, -0.518, 19.227], [-2.267, -6.296, 20.369], [-3.506, -2.64, 20.379], [-6.037, -9.906, 20.394], [-3.597, -4.753, 21.529], [-4.833, -1.112, 21.593], [-2.346, -8.408, 21.586], [-1.058, -3.662, 21.655], [-2.302, -0.054, 21.721], [-4.845, -7.352, 21.66], [-2.346, -6.346, 23.445], [-3.533, -2.707, 23.45], [-6.116, -9.992, 23.512], [-4.95, -5.322, 23.417], [-1.106, -1.648, 23.544], [-3.689, -8.933, 23.535]]}}, {"contact_face": "(001)", "contact_strains_percent": [4.3, -3.0], "area_angstrom2": 54.9, "formula": "C200Cu3Hf21O20Si21", "electron_barrier_eV": 2.84, "hole_barrier_eV": 2.46, "interface_energy_J_per_m2": -5.51, "rough_electron_barriers_at_the_semiconductors_upper_and_lower_faces_from_the_field_in_its_middle_eV": [2.6, 3.08], "k_mesh": [6, 4, 1], "largest_force_eV_per_angstrom": 0.222, "relaxation_settled": true, "thickest_mixed_layer_angstrom": 0.0, "contact_atoms": 45, "contact_atoms_over_3.6_angstrom_from_the_semiconductors": 33, "structure_from_the_learned_potential": {"lattice_angstrom": [[-5.035, 0.0, 0.0], [-1.259, -10.902, 0.0], [-2.597, -1.996, 36.763]], "species": ["Hf", "Si", "Hf", "Hf", "Si", "Si", "Hf", "Si", "Hf", "Hf", "Si", "Si", "O", "O", "O", "O", "O", "O", "O", "O", "O", "O", "C", "C", "C", "C", "C", "C", "C", "C", "C", "C", "C", "C", "C", "C", "C", "C", "C", "C", "C", "C", "C", "C", "C", "C", "C", "C", "C", "C", "C", "C", "C", "C", "C", "C", "C", "C", "C", "C", "C", "C", "C", "C", "C", "C", "C", "C", "C", "C", "C", "C", "C", "C", "C", "C", "C", "C", "C", "C", "C", "C", "C", "C", "C", "C", "C", "C", "C", "C", "C", "C", "C", "C", "C", "C", "C", "C", "C", "C", "C", "C", "C", "C", "C", "C", "C", "C", "C", "C", "C", "C", "C", "C", "C", "C", "C", "C", "C", "C", "C", "C", "C", "C", "C", "C", "C", "C", "C", "C", "C", "C", "C", "C", "C", "C", "C", "C", "C", "C", "C", "C", "C", "C", "C", "C", "C", "C", "C", "C", "C", "C", "C", "C", "C", "C", "C", "C", "C", "C", "C", "C", "C", "C", "C", "C", "C", "C", "C", "C", "C", "C", "C", "C", "C", "C", "C", "C", "C", "C", "C", "C", "C", "C", "C", "C", "C", "C", "C", "C", "C", "C", "C", "C", "C", "C", "C", "C", "C", "C", "C", "C", "C", "C", "C", "C", "C", "C", "C", "C", "C", "C", "C", "C", "C", "C", "C", "C", "C", "C", "C", "C", "O", "O", "O", "O", "O", "O", "O", "O", "O", "O", "Si", "Si", "Si", "Hf", "Hf", "Hf", "Si", "Si", "Hf", "Hf", "Si", "Hf", "Hf", "Hf", "Hf", "Si", "Si", "Si", "Cu", "Cu", "Cu", "Si", "Si", "Si", "Hf", "Hf", "Hf", "Hf", "Hf", "Hf", "Si", "Si", "Si"], "cartesian_positions_angstrom": [[-1.938, -6.588, -13.517], [-4.51, -5.575, -13.45], [-5.801, -10.123, -13.316], [-3.206, -2.962, -13.253], [-3.307, -9.048, -13.228], [-0.735, -1.904, -13.134], [-2.068, -0.212, -11.489], [-2.876, -5.312, -11.446], [-4.674, -7.368, -11.375], [-5.471, -4.284, -11.354], [-1.142, -9.589, -10.783], [-3.806, -2.169, -10.748], [-1.205, -8.069, -9.975], [-5.071, -5.825, -9.958], [-5.042, -1.429, -9.909], [-2.526, -5.806, -9.912], [-4.962, -10.232, -9.871], [-2.46, -10.162, -9.868], [-3.702, -8.048, -9.877], [-3.825, -3.604, -9.864], [-2.528, -1.481, -9.853], [-1.33, -3.574, -9.825], [-5.054, -5.807, -8.534], [-2.533, -5.792, -8.523], [-1.24, -8.006, -8.514], [-3.756, -7.998, -8.508], [-5.031, -1.454, -8.48], [-1.284, -3.618, -8.466], [-5.008, -10.191, -8.451], [-2.502, -10.176, -8.446], [-3.805, -3.625, -8.442], [-2.522, -1.454, -8.437], [-5.03, -7.265, -8.01], [-2.506, -7.261, -8.009], [-1.272, -5.082, -7.985], [-3.791, -5.085, -7.986], [-3.763, -9.449, -7.96], [-1.239, -9.45, -7.958], [-1.252, -0.729, -7.963], [-3.776, -0.731, -7.936], [-5.05, -2.9, -7.937], [-2.535, -2.903, -7.927], [-5.032, -7.27, -6.445], [-2.512, -7.273, -6.449], [-1.266, -5.094, -6.434], [-3.784, -5.092, -6.432], [-3.767, -9.445, -6.422], [-1.251, -9.447, -6.419], [-1.256, -0.726, -6.414], [-3.775, -0.722, -6.403], [-5.044, -2.9, -6.406], [-2.526, -2.903, -6.4], [-3.774, -6.544, -5.928], [-1.26, -6.547, -5.927], [-5.03, -8.72, -5.912], [-5.042, -4.362, -5.918], [-2.51, -8.72, -5.911], [-2.522, -4.362, -5.913], [-6.293, -10.901, -5.896], [-2.513, 0.005, -5.898], [-1.263, -2.176, -5.89], [-3.783, -2.176, -5.892], [-3.777, -6.539, -4.375], [-1.258, -6.539, -4.378], [-5.041, -4.364, -4.373], [-2.512, -8.715, -4.367], [-5.032, -8.716, -4.368], [-2.523, -4.365, -4.369], [-1.262, -2.178, -4.354], [-6.294, -10.899, -4.358], [-3.781, -2.183, -4.36], [-2.515, 0.001, -4.36], [-5.036, -1.452, -3.846], [-2.522, -1.452, -3.848], [-5.033, -10.17, -3.853], [-1.256, -7.988, -3.857], [-2.518, -10.169, -3.852], [-3.773, -7.99, -3.858], [-5.037, -5.816, -3.861], [-2.517, -5.818, -3.861], [-3.782, -3.639, -3.854], [-1.261, -3.638, -3.855], [-5.036, -1.454, -2.313], [-2.518, -1.454, -2.313], [-5.036, -10.175, -2.313], [-1.259, -7.995, -2.313], [-2.518, -10.175, -2.313], [-3.777, -7.995, -2.313], [-5.036, -5.814, -2.313], [-2.518, -5.814, -2.313], [-3.777, -3.634, -2.313], [-1.259, -3.634, -2.313], [-3.777, -0.727, -1.799], [-1.259, -0.727, -1.799], [-3.777, -9.448, -1.799], [-5.036, -7.268, -1.799], [-1.259, -9.448, -1.799], [-2.518, -7.268, -1.799], [-3.777, -5.088, -1.799], [-1.259, -5.088, -1.799], [-2.518, -2.907, -1.799], [-5.036, -2.907, -1.799], [-3.777, -0.727, -0.257], [-1.259, -0.727, -0.257], [-3.777, -9.448, -0.257], [-5.036, -7.268, -0.257], [-1.259, -9.448, -0.257], [-2.518, -7.268, -0.257], [-3.777, -5.088, -0.257], [-1.259, -5.088, -0.257], [-2.518, -2.907, -0.257], [-5.036, -2.907, -0.257], [-3.777, -10.902, 0.257], [-1.259, -10.902, 0.257], [-2.518, -8.722, 0.257], [-3.777, -6.541, 0.257], [-5.036, -8.722, 0.257], [-1.259, -6.541, 0.257], [-2.518, -4.361, 0.257], [-5.036, -4.361, 0.257], [-1.259, -2.18, 0.257], [-3.777, -2.18, 0.257], [-3.777, -10.902, 1.799], [-1.259, -10.902, 1.799], [-2.518, -8.722, 1.799], [-3.777, -6.541, 1.799], [-5.036, -8.722, 1.799], [-1.259, -6.541, 1.799], [-2.518, -4.361, 1.799], [-5.036, -4.361, 1.799], [-1.259, -2.18, 1.799], [-3.777, -2.18, 1.799], [-2.518, -10.175, 2.313], [-5.036, -10.175, 2.313], [-1.259, -7.995, 2.313], [-2.518, -5.814, 2.313], [-3.777, -7.995, 2.313], [-5.036, -5.814, 2.313], [-1.259, -3.634, 2.313], [-3.777, -3.634, 2.313], [-5.036, -1.454, 2.313], [-2.518, -1.454, 2.313], [-2.521, -10.177, 3.854], [-5.034, -10.175, 3.854], [-1.26, -7.997, 3.853], [-2.516, -5.817, 3.856], [-3.777, -7.997, 3.855], [-5.04, -5.815, 3.852], [-1.263, -3.639, 3.856], [-3.78, -3.635, 3.852], [-5.037, -1.459, 3.855], [-2.516, -1.459, 3.854], [-5.039, -2.912, 4.365], [-5.036, -7.268, 4.365], [-2.516, -7.271, 4.369], [-1.261, -5.091, 4.371], [-1.259, -9.45, 4.363], [-3.78, -5.089, 4.364], [-3.776, -9.449, 4.366], [-3.775, -0.73, 4.361], [-1.26, -0.729, 4.365], [-2.522, -2.912, 4.365], [-5.039, -2.903, 5.908], [-1.26, -5.09, 5.91], [-5.037, -7.278, 5.909], [-2.514, -7.269, 5.911], [-3.779, -9.452, 5.908], [-3.775, -0.727, 5.903], [-1.261, -9.453, 5.906], [-3.78, -5.089, 5.91], [-1.26, -0.726, 5.906], [-2.52, -2.906, 5.904], [-2.519, -4.362, 6.413], [-1.254, -6.544, 6.417], [-2.518, -8.724, 6.416], [-1.264, -2.178, 6.419], [-5.042, -4.358, 6.417], [-3.778, -2.178, 6.418], [-6.292, -10.906, 6.415], [-3.78, -6.547, 6.413], [-5.037, -8.73, 6.419], [-3.775, -10.903, 6.42], [-2.526, -4.366, 7.952], [-2.51, -8.718, 7.959], [-1.256, -6.544, 7.955], [-1.267, -2.186, 7.959], [-3.784, -2.178, 7.954], [-5.047, -4.364, 7.96], [-6.289, -10.903, 7.956], [-3.775, -6.539, 7.954], [-3.772, -10.9, 7.962], [-5.028, -8.717, 7.964], [-3.787, -3.633, 8.461], [-5.045, -1.454, 8.464], [-1.277, -3.64, 8.476], [-5.029, -10.173, 8.474], [-2.506, -10.169, 8.468], [-2.513, -5.82, 8.472], [-1.25, -7.991, 8.478], [-5.039, -5.82, 8.472], [-2.523, -1.454, 8.464], [-3.765, -7.991, 8.473], [-3.802, -3.635, 9.992], [-5.049, -1.455, 10.004], [-2.505, -10.177, 10.006], [-2.515, -5.816, 10.016], [-5.036, -5.814, 10.016], [-2.522, -1.45, 10.004], [-3.759, -8.004, 10.016], [-5.027, -10.184, 10.025], [-1.282, -3.643, 10.032], [-1.243, -7.996, 10.033], [-5.071, -2.91, 10.497], [-3.778, -5.081, 10.507], [-2.556, -2.896, 10.503], [-1.232, -9.452, 10.517], [-3.782, -0.741, 10.513], [-5.006, -7.268, 10.525], [-3.762, -9.46, 10.522], [-2.506, -7.27, 10.525], [-1.262, -0.72, 10.534], [-1.26, -5.099, 10.576], [-3.769, -5.014, 11.902], [-5.131, -2.918, 11.918], [-4.922, -7.265, 11.946], [-2.64, -2.848, 11.94], [-1.204, -9.425, 11.954], [-3.802, -0.776, 11.954], [-1.244, -0.711, 11.947], [-3.721, -9.467, 11.959], [-2.513, -7.271, 11.964], [-1.254, -5.131, 12.001], [-2.415, -10.201, 12.815], [-3.661, -6.332, 12.836], [-3.982, -2.218, 12.886], [-1.494, -3.686, 13.4], [-1.118, -6.962, 13.585], [-4.891, -10.32, 13.582], [-2.106, -1.349, 15.127], [-4.758, -8.48, 15.377], [-2.216, -9.667, 15.406], [-3.409, -6.023, 15.427], [-0.881, -5.028, 15.478], [-4.58, -2.372, 15.443], [-2.125, -3.336, 17.194], [-0.904, -6.987, 17.263], [-4.675, -10.669, 17.133], [-4.642, -4.424, 17.347], [-3.444, -8.058, 17.306], [-0.929, -0.819, 17.231], [-3.363, -5.96, 18.541], [-2.106, -9.616, 18.451], [-4.617, -2.32, 18.489], [-2.043, -7.503, 19.681], [-4.554, -0.243, 19.638], [-3.284, -3.833, 19.718], [-4.58, -8.594, 19.757], [-2.052, -1.325, 19.772], [-0.797, -4.884, 19.812], [-3.302, -5.874, 21.6], [-2.075, -9.593, 21.514], [-4.599, -2.275, 21.62], [-5.718, -6.918, 21.553], [-4.52, -10.636, 21.564], [-1.996, -3.319, 21.698]]}, "structure_relaxed_in_r2scan": {"lattice_angstrom": [[-5.035, 0.0, 0.0], [-1.259, -10.902, 0.0], [-2.561, -1.959, 36.851]], "species": ["Hf", "Si", "Hf", "Hf", "Si", "Si", "Hf", "Si", "Hf", "Hf", "Si", "Si", "O", "O", "O", "O", "O", "O", "O", "O", "O", "O", "C", "C", "C", "C", "C", "C", "C", "C", "C", "C", "C", "C", "C", "C", "C", "C", "C", "C", "C", "C", "C", "C", "C", "C", "C", "C", "C", "C", "C", "C", "C", "C", "C", "C", "C", "C", "C", "C", "C", "C", "C", "C", "C", "C", "C", "C", "C", "C", "C", "C", "C", "C", "C", "C", "C", "C", "C", "C", "C", "C", "C", "C", "C", "C", "C", "C", "C", "C", "C", "C", "C", "C", "C", "C", "C", "C", "C", "C", "C", "C", "C", "C", "C", "C", "C", "C", "C", "C", "C", "C", "C", "C", "C", "C", "C", "C", "C", "C", "C", "C", "C", "C", "C", "C", "C", "C", "C", "C", "C", "C", "C", "C", "C", "C", "C", "C", "C", "C", "C", "C", "C", "C", "C", "C", "C", "C", "C", "C", "C", "C", "C", "C", "C", "C", "C", "C", "C", "C", "C", "C", "C", "C", "C", "C", "C", "C", "C", "C", "C", "C", "C", "C", "C", "C", "C", "C", "C", "C", "C", "C", "C", "C", "C", "C", "C", "C", "C", "C", "C", "C", "C", "C", "C", "C", "C", "C", "C", "C", "C", "C", "C", "C", "C", "C", "C", "C", "C", "C", "C", "C", "C", "C", "C", "C", "C", "C", "C", "C", "C", "C", "O", "O", "O", "O", "O", "O", "O", "O", "O", "O", "Si", "Si", "Si", "Hf", "Hf", "Hf", "Si", "Si", "Hf", "Hf", "Si", "Hf", "Hf", "Hf", "Hf", "Si", "Si", "Si", "Cu", "Cu", "Cu", "Si", "Si", "Si", "Hf", "Hf", "Hf", "Hf", "Hf", "Hf", "Si", "Si", "Si"], "cartesian_positions_angstrom": [[-1.973, -6.538, -13.549], [-4.533, -5.537, -13.47], [-5.852, -10.11, -13.32], [-3.279, -2.964, -13.229], [-3.354, -9.028, -13.296], [-0.808, -1.887, -13.206], [-2.095, -0.209, -11.51], [-2.92, -5.346, -11.46], [-4.703, -7.366, -11.381], [-5.528, -4.272, -11.366], [-1.16, -9.576, -10.81], [-3.79, -2.202, -10.77], [-1.212, -8.073, -9.962], [-5.073, -5.824, -9.942], [-5.028, -1.454, -9.901], [-2.507, -5.814, -9.907], [-4.974, -10.223, -9.871], [-2.458, -10.176, -9.869], [-3.707, -8.044, -9.873], [-3.83, -3.622, -9.85], [-2.534, -1.478, -9.852], [-1.335, -3.568, -9.799], [-5.053, -5.811, -8.53], [-2.532, -5.797, -8.528], [-1.242, -8.004, -8.516], [-3.758, -7.999, -8.514], [-5.031, -1.459, -8.488], [-1.279, -3.622, -8.454], [-5.014, -10.188, -8.463], [-2.506, -10.179, -8.455], [-3.801, -3.629, -8.441], [-2.519, -1.455, -8.441], [-5.03, -7.268, -8.004], [-2.508, -7.265, -8.004], [-1.272, -5.086, -7.982], [-3.79, -5.087, -7.987], [-3.765, -9.45, -7.961], [-1.246, -9.45, -7.965], [-1.252, -0.731, -7.966], [-3.774, -0.729, -7.947], [-5.047, -2.901, -7.938], [-2.53, -2.905, -7.928], [-5.035, -7.267, -6.446], [-2.51, -7.265, -6.445], [-1.262, -5.092, -6.437], [-3.782, -5.09, -6.436], [-3.771, -9.448, -6.423], [-1.253, -9.446, -6.424], [-1.254, -0.73, -6.417], [-3.779, -0.729, -6.412], [-5.04, -2.904, -6.409], [-2.527, -2.907, -6.403], [-3.776, -6.542, -5.929], [-1.256, -6.541, -5.92], [-5.032, -8.718, -5.916], [-5.04, -4.364, -5.911], [-2.514, -8.718, -5.918], [-2.52, -4.366, -5.91], [-6.292, -10.9, -5.903], [-2.515, -0.001, -5.907], [-1.261, -2.182, -5.897], [-3.781, -2.18, -5.891], [-3.774, -6.543, -4.378], [-1.26, -6.545, -4.374], [-5.037, -4.367, -4.369], [-2.517, -8.718, -4.374], [-5.033, -8.721, -4.372], [-2.52, -4.362, -4.368], [-1.261, -2.179, -4.362], [-6.295, -10.902, -4.364], [-3.777, -2.179, -4.359], [-2.515, 0.003, -4.367], [-5.036, -1.454, -3.848], [-2.518, -1.45, -3.849], [-5.035, -10.175, -3.854], [-1.258, -7.997, -3.857], [-2.516, -10.172, -3.854], [-3.776, -7.994, -3.858], [-5.036, -5.82, -3.858], [-2.517, -5.815, -3.858], [-3.78, -3.635, -3.853], [-1.258, -3.635, -3.854], [-5.036, -1.454, -2.313], [-2.518, -1.454, -2.313], [-5.036, -10.175, -2.313], [-1.259, -7.995, -2.313], [-2.518, -10.175, -2.313], [-3.777, -7.995, -2.313], [-5.036, -5.814, -2.313], [-2.518, -5.814, -2.313], [-3.777, -3.634, -2.313], [-1.259, -3.634, -2.313], [-3.777, -0.727, -1.799], [-1.259, -0.727, -1.799], [-3.777, -9.448, -1.799], [-5.036, -7.268, -1.799], [-1.259, -9.448, -1.799], [-2.518, -7.268, -1.799], [-3.777, -5.088, -1.799], [-1.259, -5.088, -1.799], [-2.518, -2.907, -1.799], [-5.036, -2.907, -1.799], [-3.777, -0.727, -0.257], [-1.259, -0.727, -0.257], [-3.777, -9.448, -0.257], [-5.036, -7.268, -0.257], [-1.259, -9.448, -0.257], [-2.518, -7.268, -0.257], [-3.777, -5.088, -0.257], [-1.259, -5.088, -0.257], [-2.518, -2.907, -0.257], [-5.036, -2.907, -0.257], [-3.777, -10.902, 0.257], [-1.259, -10.902, 0.257], [-2.518, -8.722, 0.257], [-3.777, -6.541, 0.257], [-5.036, -8.722, 0.257], [-1.259, -6.541, 0.257], [-2.518, -4.361, 0.257], [-5.036, -4.361, 0.257], [-1.259, -2.18, 0.257], [-3.777, -2.18, 0.257], [-3.777, -10.902, 1.799], [-1.259, -10.902, 1.799], [-2.518, -8.722, 1.799], [-3.777, -6.541, 1.799], [-5.036, -8.722, 1.799], [-1.259, -6.541, 1.799], [-2.518, -4.361, 1.799], [-5.036, -4.361, 1.799], [-1.259, -2.18, 1.799], [-3.777, -2.18, 1.799], [-2.518, -10.175, 2.313], [-5.036, -10.175, 2.313], [-1.259, -7.995, 2.313], [-2.518, -5.814, 2.313], [-3.777, -7.995, 2.313], [-5.036, -5.814, 2.313], [-1.259, -3.634, 2.313], [-3.777, -3.634, 2.313], [-5.036, -1.454, 2.313], [-2.518, -1.454, 2.313], [-2.516, -10.172, 3.855], [-5.034, -10.174, 3.855], [-1.259, -7.991, 3.854], [-2.52, -5.813, 3.855], [-3.776, -7.994, 3.854], [-5.036, -5.818, 3.855], [-1.261, -3.638, 3.854], [-3.778, -3.635, 3.854], [-5.034, -1.454, 3.854], [-2.516, -1.455, 3.854], [-5.038, -2.909, 4.365], [-5.034, -7.27, 4.373], [-2.518, -7.266, 4.37], [-1.26, -5.091, 4.369], [-1.256, -9.445, 4.366], [-3.78, -5.088, 4.37], [-3.775, -9.446, 4.369], [-3.775, -0.726, 4.366], [-1.258, -0.725, 4.366], [-2.519, -2.909, 4.365], [-5.038, -2.904, 5.906], [-1.259, -5.084, 5.909], [-5.036, -7.267, 5.916], [-2.517, -7.267, 5.912], [-3.777, -9.452, 5.911], [-3.776, -0.728, 5.906], [-1.259, -9.452, 5.908], [-3.78, -5.087, 5.913], [-1.259, -0.728, 5.907], [-2.519, -2.905, 5.906], [-2.52, -4.359, 6.42], [-1.259, -6.538, 6.425], [-2.516, -8.722, 6.421], [-1.261, -2.181, 6.426], [-5.039, -4.356, 6.423], [-3.778, -2.18, 6.423], [-6.294, -10.905, 6.423], [-3.776, -6.54, 6.429], [-5.035, -8.724, 6.422], [-3.776, -10.906, 6.425], [-2.521, -4.365, 7.96], [-2.513, -8.718, 7.964], [-1.256, -6.541, 7.966], [-1.264, -2.181, 7.968], [-3.78, -2.179, 7.962], [-5.042, -4.363, 7.965], [-6.293, -10.899, 7.963], [-3.775, -6.543, 7.973], [-3.775, -10.902, 7.966], [-5.032, -8.718, 7.967], [-3.782, -3.636, 8.469], [-5.04, -1.45, 8.474], [-1.271, -3.639, 8.483], [-5.031, -10.174, 8.481], [-2.514, -10.17, 8.474], [-2.512, -5.816, 8.484], [-1.254, -7.992, 8.488], [-5.039, -5.814, 8.485], [-2.521, -1.452, 8.481], [-3.771, -7.997, 8.487], [-3.792, -3.633, 10.002], [-5.046, -1.45, 10.013], [-2.51, -10.173, 10.009], [-2.512, -5.812, 10.026], [-5.037, -5.813, 10.028], [-2.522, -1.45, 10.025], [-3.765, -8.0, 10.032], [-5.028, -10.183, 10.029], [-1.278, -3.638, 10.036], [-1.245, -7.994, 10.042], [-5.062, -2.908, 10.503], [-3.776, -5.084, 10.522], [-2.55, -2.899, 10.524], [-1.24, -9.452, 10.527], [-3.785, -0.738, 10.534], [-5.015, -7.264, 10.539], [-3.767, -9.459, 10.538], [-2.504, -7.265, 10.54], [-1.262, -0.712, 10.55], [-1.259, -5.092, 10.59], [-3.766, -5.046, 11.901], [-5.097, -2.9, 11.904], [-4.94, -7.264, 11.952], [-2.638, -2.855, 11.942], [-1.215, -9.437, 11.94], [-3.803, -0.78, 11.956], [-1.259, -0.699, 11.946], [-3.73, -9.468, 11.955], [-2.511, -7.267, 11.96], [-1.25, -5.103, 11.994], [-2.429, -10.18, 12.858], [-3.696, -6.394, 12.845], [-3.946, -2.218, 12.939], [-1.407, -3.614, 13.41], [-1.143, -6.859, 13.626], [-4.914, -10.337, 13.616], [-2.121, -1.309, 15.167], [-4.818, -8.458, 15.378], [-2.264, -9.627, 15.41], [-3.509, -5.976, 15.418], [-0.984, -4.97, 15.52], [-4.601, -2.317, 15.451], [-2.167, -3.266, 17.235], [-0.937, -6.948, 17.264], [-4.705, -10.627, 17.149], [-4.69, -4.368, 17.378], [-3.476, -8.01, 17.32], [-0.949, -0.763, 17.253], [-3.395, -5.901, 18.559], [-2.144, -9.56, 18.479], [-4.635, -2.257, 18.52], [-2.055, -7.44, 19.701], [-4.579, -0.165, 19.675], [-3.312, -3.774, 19.757], [-4.591, -8.524, 19.778], [-2.07, -1.258, 19.801], [-0.817, -4.822, 19.838], [-3.307, -5.832, 21.618], [-2.078, -9.502, 21.563], [-4.602, -2.193, 21.648], [-5.726, -6.853, 21.583], [-4.513, -10.568, 21.61], [-1.998, -3.253, 21.737]]}}], "notes_on_the_results": {"notes": ["the search could add or remove atoms at the chemical potentials given, as if from a reservoir, and the interface energy includes what that gained; had the two crystals been their only source, with pure elements left over, the same cells would give −4.68 J/m², or less if those elements reacted in turn"]}, "run_times": ["structure search with the learned potential PET-MAD, 2 runs (265 to 271 atoms): 1,787 to 2,080 s each on 16 vCPUs (AMD EPYC).", "r²SCAN relaxation in our DFT code, 2 runs (265 to 271 atoms): 1,944 to 3,384 s each on 16 vCPUs (Intel Xeon).", "r²SCAN single point in our DFT code, 2 runs (265 to 271 atoms): 2,849 to 4,985 s each on 16 vCPUs (Intel Xeon)."]}